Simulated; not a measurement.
{"formula": "Sr3SbP", "space_group": "Pnma", "property": "surface energy and band edges", "of": {"face": "(0 1 0)", "termination": "half a plane of SrSb, with Sr at 2.13 Å beneath it as cut"}, "method": {"name": "r²SCAN+rVV10 on a slab, with HSE06 for the band edges that are marked so", "program": "dft", "known_error": "In our tests on ten faces, ionisation energies were on average 0.4 eV off in HSE06 and 0.8 in r²SCAN, and up to 1.1 and 1.7 too low (MgO), and seven faces' affinities 0.3 and 0.4 eV off on average, and up to 0.9 and 1.2; the surface energy is untested."}, "notes": ["The band edges are the crystal's own, and leave out the face's states in the gap.", "The cut leaves half of one plane on each side, and a face that ends in a whole plane can have very different values.", "The cut breaks 9.3 Sr–Sb (3.31 to 3.65 Å) and 3.1 Sr–P (2.96 Å) bonds per nm², besides 3.1 Sr–Sb (3.96 Å) contacts, for the two new faces together.", "The slab is bare and stoichiometric. A learned potential (PET-OMat) chose its cut and starting positions, from which r²SCAN+rVV10 relaxed it, with its middle held. A reconstruction may have been missed.", "The values leave out spin–orbit coupling.", "The remaining notes are on the crystal's structure and ground state.", "The gap in r²SCAN+rVV10 is typically 20 to 30% too narrow, by our tests."], "caution": "Some of these results are doubtful; see the notes after them.", "values": {"surface_energy_J_per_m2": 1.01, "ionisation_energy_eV": 3.78, "electron_affinity_eV": 2.35, "ionisation_energy_hse06_eV": 3.94, "electron_affinity_hse06_eV": 2.3, "gap_at_face_eV": 0.59, "filled_surface_states_above_valence_top_eV": 0.41, "empty_surface_states_below_conduction_bottom_eV": 0.43, "tensile_surface_stress_averaged_over_directions_N_per_m": 0.0, "outer_atoms_move_out_from_slab_middle_A": {"Sr": 0.02, "Sb": -0.29}}, "structure": {"cell": {"a": 8.293, "b": 11.159, "c": 7.808}, "sites": [["Sr", "4c", 0.0502, 0.25, 0.117], ["Sr", "8d", 0.1942, 0.0588, 0.6906], ["Sb", "4c", 0.428, 0.25, 0.9783], ["P", "4a", 0, 0, 0]], "relaxed_in": "r²SCAN+rVV10", "starting_structure": "a guess, made by putting other elements into another crystal's structure, and relaxing or resizing it with learned potentials", "slab": {"atoms": 40, "thickness_A": 22.3, "surface_cell": {"a": 7.81, "b": 8.29, "gamma": 90.0}}}, "ground_state": {"method": "r²SCAN+rVV10", "program": "dft", "energy_above_hull_meV_per_atom": 0, "magnetic_order": "none"}, "notes_on_the_results": {"notes": ["Another cut of this face, which the learned potential puts about as low or lower, wasn't calculated to the end or failed a check.", "The remaining notes are on the crystal's structure and ground state.", "Learned potentials relaxed some other structures of this formula and put them higher, and DFT didn't calculate them, so one may still be lower."]}, "run_times": {"this_property": ["The learned potential PET-OMat, first guess at the structure, which DFT may not use (20 atoms): 8 s on 4 vCPUs (AMD EPYC).", "The learned potential PET-OMat, screening and relaxations of candidate slabs, 3 runs (at most 128 atoms): from 40 s (1 face) to 8.0 min (14 faces) on 16 vCPUs (AMD EPYC), summing to 10 min.", "r²SCAN+rVV10 relaxation in a fixed cell, 6 runs (cell with vacuum): from 23 s (20 atoms, 6 k-points, 5 steps) to 53 s (60 atoms, 6 k-points, 6 steps) on 16 vCPUs, summing to 4.0 min.", "r²SCAN+rVV10 single point, 12 runs: from 16 s (20 atoms, 4×4×4 k-mesh) to 75 s (40 atoms, 49 k-points, cell with vacuum) on 16 vCPUs, summing to 6.2 min.", "r²SCAN+rVV10 single point, 4 runs (20 atoms): from 21 s (18 k-points) to 43 s (3×3×3 k-mesh) on 4 vCPUs, summing to 1.9 min.", "r²SCAN+rVV10 single point with band energies, 3 runs (cell with vacuum): from 69 s (40 atoms, 16 k-points, bands at 16 k-points) to 1.8 min (60 atoms, 6 k-points, bands at 14 k-points) on 16 vCPUs (AMD EPYC), summing to 4.5 min.", "r²SCAN+rVV10 single point with band energies, 2 runs (20 atoms, bands at 1 k-point): 18 s (18 k-points) and 22 s (24 k-points) on 4 vCPUs (Intel Xeon).", "HSE06 single point with band energies (20 atoms, 3×3×3 k-mesh, bands at 2 k-points): 34 s on 32 vCPUs (Intel Xeon).", "HSE06 single point, 3 runs (cell with vacuum): from 54 s (20 atoms, 6 k-points) to 84 s (40 atoms, 4 k-points) on 16 vCPUs (AMD EPYC), summing to 3.7 min.", "Together these used 8.1 vCPU-hours.", "These runs were for 4 cuts of its faces together."]}}